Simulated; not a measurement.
{"formula": "V4S9Br4", "space_group": "P4/nmm", "property": "magnetic ground state among collinear orders", "method": {"name": "r²SCAN+rVV10", "program": "dft", "known_error": "On insulators without a U in our tests, it told rightly whether a magnet has a net moment or is an antiferromagnet in 124 of 135, missed measured ordered moments by 0.4 μB on average, and gave an order to 9 of 22 that really have none. Its competing phases and elements may have used one too. Put on one zero, their energies agreed within 0.13 meV per atom in nine of ten, but about one magnetic run in fifty ended in another state."}, "notes": ["The moments are spins alone, and a site's is that within a sphere whose radius is about 0.4 of its atom's shortest bond.", "A label such as S2 counts that element's sites, in the structure's order.", "Without a U, the gap in r²SCAN+rVV10 of a compound with moments on an open d shell can be several times too narrow."], "caution": "Some of these results are doubtful; see the notes after them.", "values": {"magnetic_order": "antiferromagnetic", "kind_of_order_is_decided_in_this_method": true, "net_moment_μB_per_formula_unit": 0.0, "site_moments_μB": {"V": [1.28, -1.28], "S2": [0.06, -0.06, 0.0], "S3": [0.06, -0.06, 0.0]}, "list_of_orders": [{"order": "the ground state's order (spins opposed in half of the V–V pairs at 2.97 Å, none at 3.89 Å and none at 6.27 Å)", "energy_meV_per_magnetic_atom": -31}, {"order": "spins opposed in half of the V–V pairs at 2.97 Å, none at 3.89 Å and all at 6.27 Å", "energy_meV_per_magnetic_atom": -31}, {"order": "spins opposed in half of the V–V pairs at 2.97 Å, half at 3.89 Å and half at 6.27 Å", "energy_meV_per_magnetic_atom": -29}, {"order": "spins opposed in half of the V–V pairs at 2.97 Å, all at 3.89 Å and all at 6.27 Å", "energy_meV_per_magnetic_atom": -27}, {"order": "parallel spins (1.0 μB on V)", "energy_meV_per_magnetic_atom": 0}, {"order": "spins opposed in all of the V–V pairs at 2.97 Å, all at 3.89 Å and all at 6.27 Å", "energy_meV_per_magnetic_atom": 16.2}]}, "structure": {"origin_choice": 2, "cell": {"a": 10.92, "c": 7.021}, "sites": [["V", "8j", 0.1111, 0.1111, 0.1252], ["S", "2c", 0.25, 0.25, 0.9777], ["S", "8i", 0.25, 0.0354, 0.3588], ["S", "8i", 0.25, 0.5578, 0.1094], ["Br", "8j", 0.0519, 0.0519, 0.7768]], "relaxed_in": "r²SCAN+rVV10", "starting_structure": "a calculated one from the Materials Project"}, "ground_state": {"method": "r²SCAN+rVV10", "program": "dft", "energy_above_hull_meV_per_atom": 0}, "notes_on_the_results": {"notes": ["By their coarse meshes of k-points, the list's energies can be several meV off.", "Spins are opposed in half of the V–V pairs at 3.03 Å and in none at 3.86 Å. The spins form (100) layers 2.4 to 3.0 Å apart, two up and two down.", "This is the lowest state found from 28 collinear starts. The list's distances and energies, per V, are from rougher runs with fewer k-points, on the structure relaxed from parallel spins. With the two compared states relaxed and with the full k-points, this state lies 44 meV per V below parallel spins. The list leaves out further states, from −27 up.", "In its magnetic order, a distortion shifts atoms by up to 0.03 Å, which is averaged out in the structure that is given."]}}